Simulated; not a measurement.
{"formula": "BaMo3(BO3)4", "space_group": "C2", "property": "orbital make-up of the electronic states", "method": {"name": "r²SCAN+U (U = 2.7 eV on Mo), with Löwdin's projections of the states", "program": "our DFT code", "known_error": "In our tests on eleven compounds of Cr to Ni, VASP's U, which acts on other orbitals than our DFT code's, gave the d states 1 to 9 points more of the valence edge, in one made the lowest empty state another band's, and moved the d states' centre up by up to 0.4 eV and the anion's p down by up to 0.6 in the five where those were compared, while another choice of orbitals often changes a share by 10 to 60% of itself."}, "notes": ["Our DFT code projects the states on free atoms' orbitals, made orthogonal by Löwdin's method, and our own script averages over energy, so counts and shares are approximate.", "A shell's centre is the mean energy of the middle 80% of its filled states, over all its element's atoms, and its marks are the means around their 10% and 90% points. Its count includes its share of the bonds, so a formally empty shell has one too.", "What a shell has below the lowest energy that is counted, as in the 2s bands of N, O and F, is left out, so its count can be short.", "Energies are from the valence-band top, and states are counted down to −12 eV, or −17 for Ba 5p. A shell may have gaps between its marks, so its centre is a mean and needn't be a level. Weight in a distant band can pull a mark far out, and the centre too.", "The U lowers the filled states of the shell that it acts on and raises the empty ones, so these figures depend on its size.", "The shares of the highest filled and the lowest empty state are means over any states that are degenerate with them. Those within 0.3 eV can differ, since a flatter band nearby can outweigh that state.", "The rest of the states lies in shells that aren't named, such as most elements' outer s, or in no orbital, as between the atoms. Most metals' empty p shells aren't projected on, so their neighbours' counts and shares take in part of that weight.", "The empty d shell of Ba is projected on for the shares, and not for the counts.", "The d shell of Ba is wide enough to take in part of the neighbours' states, so its weight in the filled states can be too high.", "These states are calculated without spin–orbit coupling, which would split Ba 5p.", "The remaining notes are on the crystal's structure and ground state.", "The gap in r²SCAN+U may be too narrow, but a U on Mo or W can also open a gap in a crystal that is really a metal.", "r²SCAN+U can choose the wrong magnetic order, or give one to a crystal that really has none.", "With a U, an order of the d orbitals can distort a crystal far more than it really does."], "caution": "The crystal's structure or ground state is in some doubt; see the notes after the results.", "structure": {"cell": {"a": 7.881, "b": 9.833, "c": 6.368, "beta": 111.31}, "sites": [["Ba", "2a", 0, 0, 0], ["Mo", "2a", 0, 0.4409, 0], ["Mo", "4c", 0.2229, 0.7763, 0.5573], ["B", "2b", 0, 0.0587, 0.5], ["B", "2b", 0, 0.4984, 0.5], ["B", "4c", 0.2203, 0.7189, 0.0646], ["O", "2b", 0, 0.6378, 0.5], ["O", "2b", 0, 0.9166, 0.5], ["O", "4c", 0.0631, 0.4276, 0.354], ["O", "4c", 0.0894, 0.1226, 0.3826], ["O", "4c", 0.1797, 0.7887, 0.2196], ["O", "4c", 0.182, 0.5832, 0.0175], ["O", "4c", 0.1992, 0.2897, 0.07]], "relaxed_in": "r²SCAN+U (U = 2.7 eV on Mo)", "starting_structure": "a calculated one from the Alexandria database"}, "values": {"filled_shells": {"Ba 5p": {"electrons_per_atom": 5.9, "centre_eV": -11.12, "lower_mark_eV": -11.2, "upper_mark_eV": -8.5}, "Mo 4d": {"electrons_per_atom": 3.9, "centre_eV": -2.96, "lower_mark_eV": -7.1, "upper_mark_eV": -0.1}, "B 2p": {"electrons_per_atom": 1.0, "centre_eV": -5.76, "lower_mark_eV": -7.3, "upper_mark_eV": -3.2}, "O 2p": {"electrons_per_atom": 5.0, "centre_eV": -4.22, "lower_mark_eV": -7.4, "upper_mark_eV": -1.7}}, "shares_within_0.3_eV_of_the_valence_band_top_percent": {"Mo 4d": 58, "O 2p": 37, "B 2p": 2, "Ba 5d": 1, "the rest": 3}, "shares_within_0.3_eV_of_the_conduction_band_bottom_percent": {"Mo 4d": 72, "O 2p": 22, "B 2p": 2, "Ba 5d": 1, "the rest": 3}, "shares_of_the_highest_filled_state_percent": {"Mo 4d": 55, "O 2p": 39, "B 2p": 2, "Ba 5d": 1, "the rest": 3}, "shares_of_the_lowest_empty_state_percent": {"Mo 4d": 74, "O 2p": 19, "B 2p": 3, "Ba 5d": 1, "the rest": 3}}, "ground_state": {"method": "r²SCAN+U", "program": "our DFT code", "energy_above_hull_meV_per_atom": 66, "magnetic_order": "antiferromagnetic"}, "notes_on_the_results": {"notes": ["The highest energy at which Ba 5p holds most of the states is −10.94 eV, and the next band begins 2.20 eV above that.", "The remaining notes are on the crystal's structure and ground state.", "The crystal's relaxation began in space group R32 with 20 atoms in the primitive cell, and didn't keep that symmetry.", "Against the structure on which the magnetic orders were first compared, the lowest one's relaxation shifts atoms by up to 0.11 Å.", "The electrons with a U may settle in several states, and this is the lowest that a search found in this cell.", "A U works against bonds between atoms of Mo or W, and favours moments in their place. In this crystal, atoms of Mo or W have moments, and their polyhedra share edges or faces. Not all such neighbours really bond. But if these do, their moments, their couplings and the gap may be false, and a form with shorter bonds may be more stable. An oxide may also seem much more stable than it is: of 36 with such moments, the U lowered the energy above the hull in 28, and by over 100 meV per atom in 11."]}, "run_times": {"this_property": ["Our DFT code, r²SCAN+U single point with density of states, 2 runs (40 atoms, 75 k-points, 405-point k-mesh for the density of states, spin-polarised): 4.4 to 4.5 min each on 16 vCPUs (AMD EPYC).", "Of these, the runs added for the analysis of the shells (methods run: r²SCAN+U) used 70 vCPU-minutes.", "Of these, the runs added for the analysis of the band edges (methods run: r²SCAN+U) used 71 vCPU-minutes.", "A calculation may also rest on runs that weren't added for it."]}}